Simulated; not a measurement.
{"material": "amorphous Hf₅₈La₂₃Si₁₄Al₅ oxide", "nominal_atomic_percent": {"Al": 1.75, "Hf": 20.28, "La": 8.04, "O": 65.03, "Si": 4.9}, "how_its_cells_were_made": "The learned potential PET-MAD-S 1.6 cooled 6 melts of about 102 atoms (starting temperature 4200 to 4500 K) at 91 to 99 K/ps, with its pressure corrected to DFT's, to 45% of their starting temperature, and then to 300 K in a few ps. VASP, in r²SCAN+rVV10 without spin, then relaxed each glass's atoms and volume at 0 K. Springs kept the hot anions from pairing. So fast a quench leaves more disorder than a real glass has, and the composition may really crystallise or unmix.", "cells": 6, "density": {"method": "The volume that VASP's r²SCAN+rVV10 gave after the learned potential's quench.", "known_error": "It was 4% from the measured density (root mean square) in 45 oxide glasses and dense films.", "g_per_cm3": 7.36}, "thermal_conductivity": {"method": "Calculated by the harmonic theory of Allen and Feldman, in r²SCAN+rVV10 without spin, by our plane-wave PAW DFT code. That relaxed each cell's atoms again at its volume, to 0.003 eV/Å, and found its force constants by perturbation theory, at 500 eV and Γ. They were interpolated to 4×4×4 wavevectors, with the long-ranged forces of the Born charges. A mode's diffusivity sums its couplings to the others by the heat flux, and we gave that sum's delta function a Gaussian's standard deviation of 1 to 1.1 meV, which is four spacings of the lower half of the modes. The modes have Bose–Einstein statistics, and the structure is frozen at every temperature. Anharmonicity, the long free paths of sound waves, any electrons' heat and a film's interfaces are left out.", "known_error": "It usually reads low, and it failed its check on films. For about 55 bulk oxide glasses at room temperature, it gave a median 0.8 of the measured value, and 0.65 to 1.1 for eight in ten. About a quarter of those were measured as diffusivities, which we multiplied by our own heat capacities. For 19 oxide and nitride films the median was 0.8 too, but that range was 0.5 to 1.6, and it predicted the changes between one laboratory's films no better than assuming none. In–Zn and In–Ga–Zn oxides read 0.45 to 0.75, and no oxide of Hf or Zr could be checked. Other temperatures are nearly unchecked, and the cold values can be much lower still, as Si₃N₄'s was at 100 K.", "numerical_tests": "In tests on three to fourteen oxide cells each, other k-points, a higher cutoff or HSE06 moved the value at 300 K by under 2%. Twice the atoms moved Al₂O₃'s by 2%, and SiO₂'s by −1 ± 8%. VASP's force constants, with our own sum, agreed within 3% in two cells.", "at_300_k_w_per_m_k": 0.716, "its_standard_error_over_the_cells": 0.02, "by_cell_at_300_k_w_per_m_k": {"1": 0.766, "2": 0.687, "3": 0.737, "4": 0.705, "5": 0.665, "6": 0.736}, "thermal_diffusivity_at_300_k_mm2_per_s": 0.311, "by_temperature_w_per_m_k": {"100 K": 0.374, "150 K": 0.503, "200 K": 0.599, "250 K": 0.667, "300 K": 0.716, "400 K": 0.777, "500 K": 0.811, "600 K": 0.832}}, "minimum_thermal_conductivity": {"method": "Cahill and Pohl's formula, for comparison, with the speeds of sound from Voigt's averages of VASP's r²SCAN+rVV10 elastic constants. For those a learned potential proposed how the ions follow a strain.", "known_error": "For about 75 oxides and nitrides, the value at 300 K was a median 1.0 times the measured one, and 0.7 to 1.6 for eight in ten. Such cells' Young's moduli average about a fifth under the measured ones, so the speeds are probably a tenth low.", "longitudinal_and_transverse_speeds_km_per_s": [4.52, 2.34], "at_300_k_w_per_m_k": 0.83, "at_high_temperature_w_per_m_k": 0.91}, "thermodynamics": {"method": "Our harmonic sums over the same r²SCAN+rVV10 modes of our DFT code, at constant volume.", "known_error": "They weren't checked against measurements. They leave out anharmonicity, expansion, the glass transition and the configurational entropy.", "heat_capacity_j_per_g_k": {"100 K": 0.137, "150 K": 0.2, "200 K": 0.249, "250 K": 0.286, "300 K": 0.313, "400 K": 0.349, "500 K": 0.37, "600 K": 0.384}, "vibrational_entropy_at_300_k_j_per_k_and_mole_of_atoms": 20.6, "zero_point_energy_mev_per_atom": 70.0}, "vibrations": {"method": "Our sums over the same harmonic r²SCAN+rVV10 modes and Allen–Feldman diffusivities of our DFT code, with the cells pooled. A participation ratio is 1 where all atoms share a mode's energy equally.", "known_error": "They weren't checked against measurements. In four cells of various glasses, VASP's wavenumbers agreed within about 5 cm⁻¹ (root mean square). So small a cell describes the lowest band poorly, and overstates a localised mode's participation ratio.", "columns": ["per cent of the modes", "their mean diffusivity in mm²/s", "per cent of the conductivity at 300 K", "their mean participation ratio at Γ", "per cent of the infrared intensity at Γ, by the Born charges of every cell"], "by_wavenumber_per_cm": {"0 to 100": [11.2, 0.509, 24.3, 0.22, 1.2], "100 to 200": [19.1, 0.338, 26.6, 0.3, 5.9], "200 to 300": [15.3, 0.237, 13.9, 0.36, 15.4], "300 to 400": [13.2, 0.275, 12.5, 0.32, 22.5], "400 to 500": [12.3, 0.272, 9.9, 0.31, 18.1], "500 to 600": [11.2, 0.281, 7.9, 0.29, 13.1], "600 to 700": [6.0, 0.282, 3.5, 0.22, 6.0], "700 to 800": [4.5, 0.123, 0.9, 0.13, 3.9], "800 to 900": [2.8, 0.059, 0.2, 0.06, 3.9], "900 to 1000": [3.2, 0.088, 0.3, 0.07, 7.0], "1000 to 1100": [1.1, 0.084, 0.1, 0.04, 2.7], "1100 to 1200": [0.1, 0.026, 0.0, 0.02, 0.3]}}, "dielectric_response": {"method": "Perturbation theory in r²SCAN+rVV10 by our DFT code, on a shifted 2×2×2 mesh, with the ions' part from the harmonic modes at Γ. One soft mode can dominate that part in a cell, so these are medians over every cell.", "known_error": "These weren't themselves checked against measurements. In 356 oxide cells both constants were a median 2% above those of a method in VASP, whose static constant erred by about 25% against measured oxides. That one was 1.6 to 1.8 times too high for five of nine films with much La or Zr, and only 0.4 to 0.6 of the four highest measured constants, those of Nb₂O₅, SrTa₂O₆, LaLuO₃ and a bismuth borate.", "electronic_dielectric_constant": 3.93, "static_dielectric_constant": 18.5, "mean_born_charges_e": {"Al": 2.93, "Hf": 4.8, "La": 4.23, "O": -2.35, "Si": 3.36}}, "run_times": ["r²SCAN+rVV10 relaxation, perturbation theory with a field and Allen–Feldman sums in our DFT code, 6 runs (100 to 103 atoms): 703 to 948 s each on 16 vCPUs (AMD EPYC)."]}